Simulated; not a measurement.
{"formula": "Ag3ScF6", "space_group": "P6_322", "property": "electric field gradients and quadrupole couplings", "method": {"name": "r²SCAN", "program": "dft", "known_error": "In our tests on 74 crystals, 83 quadrupole couplings of various elements lay typically 10% from the measured ones, and within 25% four times in five, though small ones can be far off."}, "notes": ["The gradients are for atoms at rest. Vzz is the tensor's principal value of largest size. A coupling is the size of eQVzz/h, for the isotope's tabulated quadrupole moment Q (Stone, IAEA, INDC(NDS)-0833, 2021). A site's number counts its element's sites in the structure's order.", "The remaining notes are on the crystal's structure and ground state.", "r²SCAN puts Cu's and Ag's filled d levels too high, so such a compound's gap is typically 1 to 2 eV too narrow, and can close."], "caution": "Some of these results are doubtful; see the notes after them.", "values": {"sites": {"Ag1": {"Vzz_1e21_V_per_m2": -3.53, "asymmetry": 0.0}, "Ag2": {"Vzz_1e21_V_per_m2": 1.4, "asymmetry": 0.0}, "Sc": {"Vzz_1e21_V_per_m2": -1.76, "asymmetry": 0.0, "Vzz_axis": "along c", "isotope": "45Sc", "quadrupole_coupling_size_MHz": 9.37, "highest_NQR_line_MHz": 2.01}, "F": {"Vzz_1e21_V_per_m2": 3.44, "asymmetry": 0.81}}}, "structure": {"cell": {"a": 5.696, "c": 10.866}, "sites": [["Ag", "2a", 0, 0, 0], ["Ag", "4f", "1/3", "2/3", 0.5541], ["Sc", "2c", "1/3", "2/3", 0.25], ["F", "12i", 0.0649, 0.3748, 0.1363]], "relaxed_in": "r²SCAN", "starting_structure": "a calculated one from the Alexandria database"}, "ground_state": {"method": "r²SCAN", "program": "dft", "energy_above_hull_meV_per_atom": 45, "magnetic_order": "none"}, "notes_on_the_results": {"notes": ["Where the asymmetry is near 1, Vzz's sign and axis say little."]}, "run_times": {"this_property": ["r²SCAN single point with electric field gradients (20 atoms, 196 k-points): 26 s on 4 vCPUs (AMD EPYC)."]}}